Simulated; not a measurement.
{"reaction": "WCl5 + SiH4 → WHCl4 + SiH3Cl", "what": "Exchange of Cl in tungsten pentachloride with SiH4, giving the hydride and SiH3–Cl, in the gas", "about": "Each species is calculated as one uncharged molecule in vacuum, in its lowest form found, whatever its form in a real solid, liquid or vapour. Molecules are chosen to fill series, and some have never been made.", "series": ["Exchange of Cl in MCl5 with SiH4, giving the hydride and SiH3–Cl, in the gas", "Exchange of X in WX5 with SiH4, giving the hydride and SiH3–X, in the gas", "Exchange of Cl in WCl5 with a co-reactant, in the gas"], "method": {"program": "The DFT code, in Gaussian basis sets, with all electrons and scalar relativity (X2C).", "structures": "Shapes, conformers and spins were searched with the learned potential OrbMol-v2. The lowest few of each spin were then relaxed in PBE0-D3(BJ), which also gave the harmonic vibrations. That used x2c-TZVPPall on C and H, and the energies' basis on other atoms.", "energies": "Single points on those structures, each with a search for lower electronic states, in x2c-TZVPPall (quadruple zeta from K on) with added diffuse functions, and with no counterpoise correction. Open shells are unrestricted, and so is a singlet where that lowers it. Each species has the spin that is lowest in ωB97M-V, which is the main method. ωB97M(2) is a double hybrid. Its second-order term can fail badly for a partly filled d shell, above all in the first row.", "CCSD(T)": "On restricted Hartree–Fock orbitals, in x2c-TZVPPall, plus MP2's change on going to x2c-QZVPPall with added diffuse functions. Hf to Hg instead have cc-pwCVTZ-PP and cc-pwCVQZ-PP, with core potentials. The valence is correlated, with any shells just under it, and the rest is frozen. It isn't extrapolated to a complete basis.", "thermal_terms": "An ideal gas at 1 bar, of rigid rotors with PBE0-D3(BJ)'s unscaled harmonic vibrations. The entropy of modes under about 100 cm⁻¹ is damped by Grimme's formula. Only one conformer counts, so entropies and free energies of floppy molecules are rough. All the methods share these terms, and the spin–orbit shift.", "charges_and_bond_orders": "Intrinsic charges and spin populations come from the DFT code's own form of intrinsic atomic orbitals, and bond orders are Wiberg–Mayer indices in similar orbitals.", "spin_orbit_coupling": "Its shift is that of self-consistent two-component PBE0, in a triple-zeta basis with spin–orbit core potentials on heavy atoms. A light degenerate radical has its first-order lowering instead, and a free F, Cl or Br atom has its hydride's shift plus that lowering (an atom's from the DFT code's built-in PBE atom)."}, "check_against_measurements": "This reaction counts as unchecked, as the check had too few cases like it. On 30 measured exchange enthalpies (nearly all the mean, per ligand, of replacing all of a centre's halides, methyls or hydrides with HF or water), ωB97M-V is off by a mean of 5 kJ/mol (11%), and passes the marks that were set beforehand.", "check_of_the_search": "Of 139 random reactions that were searched again, with 2.5 times the effort and other random starts, 0 of 263 species and 2 of 32 saddles came out over 4 kJ/mol lower. The largest fall in a barrier was 41 kJ/mol (13%). The reaction enthalpies moved by a mean of 0.1 kJ/mol (0.04%). That leaves out 1 whose repeat hadn't ended.", "doubts": ["WCl5 has a degenerate ground state, whose spin–orbit lowering (about 13 kJ/mol to first order) is treated only roughly, and may be missed in part or wholly. Every method shares that error."], "products_less_reactants": {"enthalpy_at_298_K_kJ_per_mol": {"ωB97M-V": -0.7, "PBE0-D3(BJ)": 5.8, "r²SCAN-D4": 12.5, "ωB97M(2)": 8.3, "CCSD(T)": 4.6}, "agreement": "The 5 values leave its sign open, as at least one is within 4 kJ/mol of zero. They span 13 kJ/mol.", "its_parts_kJ_per_mol": {"ωB97M-V electronic energy": -7.1, "spin–orbit shift": 4.3, "PBE0-D3(BJ) zero-point energy": 4.6, "heating to 298 K": -2.6}, "PBE0-D3(BJ)_entropy_at_298_K_J_per_mol_K": 35, "ωB97M-V_Gibbs_energy_at_1_bar_kJ_per_mol": {"298 K": -11, "500 K": -18, "700 K": -25}, "D3(BJ)_dispersion's_part_of_PBE0's_value_kJ_per_mol": 4.2}, "barrier": {"path": "One step, in the reactant's spin, in which one molecule of silane passes a hydrogen to the centre and takes the ligand, through a four-membered ring. No other mechanism was searched, and one may be faster.", "search": "It's the lowest found in 16 tries with the learned potential OrbMol-v2, refined in PBE0-D3(BJ). It was followed downhill to both sides in PBE0-D3(BJ) too.", "check_against_measurements": "This kind of step is unchecked, as the check had no such case. A check on 9 measured activation energies (of β-hydride elimination from alkyls of B, Al and Ga, and of the decay of SiH4, Si2H6 and GeH4) missed its marks, as only 5 gave a saddle in PBE0. With ωB97M-V added for such saddles, 9 of the same cases give one, and ωB97M-V is off by a mean of 10 kJ/mol (6.3%), and most on Si2H6, whose saddle lies under its products. Its changes between like molecules are 83% off, and too few are clear for a verdict.", "from_the_separate_reactants_to_the_saddle_without_tunnelling": {"enthalpy_at_298_K_kJ_per_mol": {"ωB97M-V": 57.7, "PBE0-D3(BJ)": 52.3, "r²SCAN-D4": 62.6, "ωB97M(2)": 59.3, "CCSD(T)": 61.7}, "agreement": "The 5 values agree on its sign. They span 10 kJ/mol, or 18% of ωB97M-V's.", "its_parts_kJ_per_mol": {"ωB97M-V electronic energy": 49.4, "spin–orbit shift": 4.1, "PBE0-D3(BJ) zero-point energy": 8.3, "heating to 298 K": -4.0}, "PBE0-D3(BJ)_entropy_at_298_K_J_per_mol_K": -140, "ωB97M-V_Gibbs_energy_at_1_bar_kJ_per_mol": {"298 K": 99, "500 K": 129, "700 K": 157}, "D3(BJ)_dispersion's_part_of_PBE0's_value_kJ_per_mol": -19.0}, "saddle_in_PBE0-D3(BJ)": {"imaginary_wavenumber_cm⁻¹": 186, "breaking": [{"bond": "Si–H", "length_Å": 1.727, "order": 0.35}, {"bond": "W–Cl", "length_Å": 2.484, "order": 0.49}], "forming": [{"bond": "W–H", "length_Å": 1.785, "order": 0.44}, {"bond": "Cl–Si", "length_Å": 2.374, "order": 0.41}], "moving_hydrogen's_intrinsic_charge_e": -0.18, "centre's_intrinsic_charge_e": 1.18, "atoms_Å": "W 0.000 0.000 0.000; Cl 0.445 -0.336 -2.212; Cl -1.790 1.224 -0.600; Cl -1.009 -0.316 2.062; Cl 1.539 -1.865 0.569; Cl 1.676 1.341 0.607; Si -0.557 -2.978 0.644; H -0.808 -1.560 -0.310; H -0.229 -3.818 -0.525; H -2.033 -2.853 0.780; H -0.109 -3.539 1.937"}}, "rates": {"method": "Transition-state theory for this one path, with no tunnelling or recrossing, for a free precursor molecule in 100 Pa of the co-reactant. It's capped where the step or its reverse would outrun the collisions of hard spheres 5 Å across. It's the forward rate alone, in the high-pressure limit, so a small molecule at a reactor's pressure can be far slower, and a surface far faster. The rates aren't checked against measurements, and an error of 10 kJ/mol changes one 8-fold at 300 °C. The methods share their entropies, whose error can be tenfold too, and isn't in the spread.", "200 °C": {"log10_of_the_rate_per_s": {"ωB97M-V": -3.8, "PBE0-D3(BJ)": -3.2, "r²SCAN-D4": -4.3, "ωB97M(2)": -3.9, "CCSD(T)": -4.2}, "spread_across_methods_in_powers_of_ten": 1.1, "in_ωB97M-V": {"set_by": "the saddle", "ΔH_kJ_per_mol": 58, "log10_of_the_prefactor_of_exp(−ΔH/RT)_per_s": 2.6}}, "300 °C": {"log10_of_the_rate_per_s": {"ωB97M-V": -2.6, "PBE0-D3(BJ)": -2.1, "r²SCAN-D4": -3.0, "ωB97M(2)": -2.7, "CCSD(T)": -3.0}, "spread_across_methods_in_powers_of_ten": 0.9, "in_ωB97M-V": {"set_by": "the saddle", "ΔH_kJ_per_mol": 58, "log10_of_the_prefactor_of_exp(−ΔH/RT)_per_s": 2.7}}, "400 °C": {"log10_of_the_rate_per_s": {"ωB97M-V": -1.8, "PBE0-D3(BJ)": -1.3, "r²SCAN-D4": -2.1, "ωB97M(2)": -1.9, "CCSD(T)": -2.1}, "spread_across_methods_in_powers_of_ten": 0.8, "in_ωB97M-V": {"set_by": "the saddle", "ΔH_kJ_per_mol": 59, "log10_of_the_prefactor_of_exp(−ΔH/RT)_per_s": 2.8}}}, "species": [{"species": "WCl5", "name": "tungsten pentachloride", "formula": "Cl5W", "spin": "doublet", "⟨S²⟩_in_ωB97M-V": 0.755, "starts_relaxed": {"by the learned potential": 16, "by DFT, until clearly higher": 6}, "in_PBE0-D3(BJ)": {"bonds_to_the_centre": [{"ligand": "Cl", "count": 2, "distances_Å": {"W–Cl": 2.3}, "bond_order": 0.88, "relaxed_force_constant_N_per_m": 226, "ligand's_intrinsic_charge_e": -0.32}, {"ligand": "Cl", "count": 2, "distances_Å": {"W–Cl": 2.233}, "bond_order": 1.04, "relaxed_force_constant_N_per_m": 250, "ligand's_intrinsic_charge_e": -0.21}, {"ligand": "Cl", "count": 1, "distances_Å": {"W–Cl": 2.219}, "bond_order": 1.07, "relaxed_force_constant_N_per_m": 264, "ligand's_intrinsic_charge_e": -0.18}], "angles_degrees": {"Cl–W–Cl": [89, 91, 116, 122, 177]}, "centre's_charge_e": {"intrinsic": 1.24, "Bader": 2.3}, "centre's_intrinsic_spin_population": 0.86, "dipole_moment_D": 0.67, "highest_filled_level_eV": -6.97, "orbital_gap_eV": 2.32, "zero_point_energy_kJ_per_mol": 17.0, "entropy_at_298_K_J_per_mol_K": 407, "strongest_harmonic_infrared_bands_[cm⁻¹,km/mol]": [[120, 22], [369, 156], [397, 149], [417, 9], [426, 81]], "atoms_Å": "W 0.000 0.000 0.000; Cl 0.737 0.326 -2.154; Cl -2.106 0.159 -0.725; Cl -0.787 -0.233 2.148; Cl 1.057 -1.947 0.122; Cl 0.979 1.917 0.596"}}, {"species": "SiH4", "name": "silane", "formula": "H4Si", "smiles": "[SiH4]", "spin": "singlet"}, {"species": "WHCl4", "name": "tetrachlorohydridotungsten", "formula": "HCl4W", "spin": "doublet", "⟨S²⟩_in_ωB97M-V": 0.755, "starts_relaxed": {"by the learned potential": 16, "by DFT, until clearly higher": 5}, "in_PBE0-D3(BJ)": {"bonds_to_the_centre": [{"ligand": "H", "count": 1, "distances_Å": {"W–H": 1.673}, "bond_order": 0.82, "relaxed_force_constant_N_per_m": 254, "ligand's_intrinsic_charge_e": -0.1}, {"ligand": "Cl", "count": 1, "distances_Å": {"W–Cl": 2.241}, "bond_order": 1.02, "relaxed_force_constant_N_per_m": 243, "ligand's_intrinsic_charge_e": -0.25}, {"ligand": "Cl", "count": 2, "distances_Å": {"W–Cl": 2.272}, "bond_order": 0.95, "relaxed_force_constant_N_per_m": 245, "ligand's_intrinsic_charge_e": -0.29}, {"ligand": "Cl", "count": 1, "distances_Å": {"W–Cl": 2.211}, "bond_order": 1.07, "relaxed_force_constant_N_per_m": 276, "ligand's_intrinsic_charge_e": -0.21}], "angles_degrees": {"Cl–W–Cl": [93, 101, 118, 151], "Cl–W–H": [76, 120, 122]}, "centre's_charge_e": {"intrinsic": 1.14, "Bader": 2.13}, "centre's_intrinsic_spin_population": 0.87, "dipole_moment_D": 0.98, "highest_filled_level_eV": -6.57, "orbital_gap_eV": 2.64, "zero_point_energy_kJ_per_mol": 34.5, "entropy_at_298_K_J_per_mol_K": 396, "strongest_harmonic_infrared_bands_[cm⁻¹,km/mol]": [[110, 10], [378, 167], [393, 76], [421, 24], [2100, 37]], "atoms_Å": "W 0.000 0.000 0.000; H 1.324 0.849 0.571; Cl -0.870 0.358 -2.035; Cl -0.911 1.898 0.855; Cl -0.956 -1.540 1.266; Cl 1.773 -1.153 -0.831"}}, {"species": "SiH3Cl", "name": "chlorosilane", "formula": "H3ClSi", "spin": "singlet", "starts_relaxed": {"by the learned potential": 16, "by DFT, until clearly higher": 3}, "in_PBE0-D3(BJ)": {"bonds_to_the_centre": [{"ligand": "H", "count": 3, "distances_Å": {"Si–H": 1.48}, "bond_order": 0.94, "relaxed_force_constant_N_per_m": 290, "ligand's_intrinsic_charge_e": -0.12}, {"ligand": "Cl", "count": 1, "distances_Å": {"Si–Cl": 2.055}, "bond_order": 0.91, "relaxed_force_constant_N_per_m": 284, "ligand's_intrinsic_charge_e": -0.34}], "angles_degrees": {"Cl–Si–H": [108], "H–Si–H": [110]}, "centre's_charge_e": {"intrinsic": 0.7, "Bader": 2.76}, "dipole_moment_D": 1.29, "highest_filled_level_eV": -9.04, "orbital_gap_eV": 8.58, "zero_point_energy_kJ_per_mol": 68.4, "entropy_at_298_K_J_per_mol_K": 251, "strongest_harmonic_infrared_bands_[cm⁻¹,km/mol]": [[548, 68], [654, 44], [940, 341], [2242, 52], [2255, 182]], "atoms_Å": "Si 0.000 0.000 0.000; H 1.077 -0.801 -0.624; H 0.398 1.422 0.091; H -0.330 -0.532 1.341; Cl -1.676 -0.131 -1.182"}}], "run_times": ["search over shapes, conformers and spins, with the learned potential OrbMol-v2, 4 runs (5 to 6 atoms): 10 to 16 s each on 4 vCPUs (AMD EPYC).", "PBE0-D3(BJ) relaxations and vibrations, in the DFT code, 4 runs (5 to 6 atoms): 10 to 2,601 s each on 4 vCPUs (AMD EPYC).", "single points in four functionals, with PBE0's charges and bond orders, in the DFT code, 4 runs (5 to 6 atoms): 12 to 260 s each on 4 vCPUs (AMD EPYC).", "PBE0 single points without and with spin–orbit coupling, in the DFT code, 4 runs (5 to 6 atoms): 2 to 89 s each on 4 vCPUs (AMD EPYC).", "CCSD(T) in a triple-zeta basis, and MP2 in a quadruple-zeta one, in the DFT code, 2 runs (6 atoms): 511 to 639 s each on 16 vCPUs (AMD EPYC).", "CCSD(T) in a triple-zeta basis, and MP2 in a quadruple-zeta one, in the DFT code, 2 runs (5 atoms): 5 to 6 s each on 4 vCPUs (AMD EPYC).", "search for the saddle point, with the learned potential OrbMol-v2 (11 atoms): 128 s on 4 vCPUs (AMD EPYC).", "PBE0-D3(BJ) saddle search and vibrations, in the DFT code (11 atoms): 1,805 s on 8 vCPUs (AMD EPYC).", "single points in four functionals, with PBE0's charges and bond orders, in the DFT code (11 atoms): 185 s on 8 vCPUs (AMD EPYC).", "PBE0 single points without and with spin–orbit coupling, in the DFT code (11 atoms): 228 s on 8 vCPUs (Intel Xeon).", "CCSD(T) in a triple-zeta basis, and MP2 in a quadruple-zeta one, in the DFT code, in which at least one calculation stopped for want of memory (11 atoms): 205 s on 16 vCPUs (AMD EPYC).", "CCSD(T) in a triple-zeta basis, and MP2 in a quadruple-zeta one, in the DFT code (11 atoms): 1,705 s on 32 vCPUs (AMD EPYC)."]}